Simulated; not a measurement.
{"material": "amorphous Sr₀.₆Zr₀.₄O₁.₀₂N₀.₂₅ on GaN", "family": "amorphous insulators on GaN and silicon carbide", "design": {"channel": "GaN", "host": "Sr", "guest": "Zr", "share": 0.4, "nitrogen": 0.2}, "what": "one periodic stack of amorphous Sr₀.₆Zr₀.₄O₁.₀₂N₀.₂₅ and GaN(0001), with two interfaces", "formula": "Ga120Sr29Zr19H18N134O55", "method": "Quenched from the melt with the learned potential PET-MAD, and partly relaxed in r²SCAN with the channel's inner planes held. The barriers use this stack's line-up, HSE06 edges for the channel, and dielectric-dependent PBE0 edges for the vibrating glass. The channel is two mirrored halves, whose backs are capped with hydrogen and face each other across a gap.", "check_against_measurements": {"summary": "Barriers for holes were compared with 18 photoemission values from three groups, mostly of simple oxides on GaN. A change of insulator within one group's values was 0.63 eV off, against 1.03 eV for predicting no change, but among the metal oxides alone it was hardly better than predicting no change. Barriers for electrons failed the same check (1.6 eV off, no better than no change), and oxynitrides, the interface's own dipole and the other properties are unchecked.", "properties": {"barrier for holes": {"bar": "missed, with an error in a change of 0.63 eV, where 0.5 was allowed and predicting no change gives 1.03", "least_change_taken_as_resolved": "0.65 eV"}}, "failed": {"barrier for electrons": "an error in a change of 1.63 eV, against a bar of 0.50 and 1.60 for predicting no change"}}, "known_limit": "Against 12 measured cases on GaN and SiC, ten of this method's conduction edges were within about 0.8 eV, as often high as low. MgO's was about 3 eV too low, and that of an oxide of Al and Ti 1.5 eV too high. So a change in the barrier for electrons between insulators was no better than predicting none.", "caveats": ["By our own rule, a cell is partly crystallised if its cations' strongest Bragg peak is over half a perfect crystal's. Glassy ones have 0.15 to 0.4 of it, and some lie between.", "The hybrid's gaps of these glasses can miss those of real films by about 2 eV either way. Silica's is 9.9 eV against a measured 8.9 (Afanas'ev and Stesmans, 2000), and MgO's barriers on GaN are 2.3 eV for holes and 0.1 for electrons, against a measured 1.2 and 2.8 (Supardan and colleagues, 2019)."], "quench_ps": 13.8, "partly_crystallised": false, "strongest_bragg_peak_of_the_cations": 0.355, "barriers_ev": {"electrons": 1.516, "holes": -0.855}, "r2scan_gap_at_one_k_point_ev": 0.705, "largest_force_left_ev_angstrom": 0.206, "structure_from_learned_potential": {"lattice_angstrom": [[9.567, 5.524, 0.0], [-9.567, 5.524, 0.0], [0.0, 0.0, 51.28]], "sites_fractional": [["Ga", 0.9983, 0.4886, 0.5501], ["Ga", 0.1631, 0.8276, 0.5355], ["Ga", 0.0083, 0.0092, 0.5481], ["Ga", 0.1738, 0.3363, 0.5493], ["Ga", 0.3378, 0.6811, 0.5514], ["Ga", 0.3325, 0.1672, 0.5477], ["Ga", 0.4978, 0.5011, 0.5384], ["Ga", 0.6669, 0.8294, 0.5504], ["Ga", 0.504, 0.0088, 0.5494], ["Ga", 0.6677, 0.3365, 0.5455], ["Ga", 0.8324, 0.6662, 0.545], ["Ga", 0.8284, 0.1564, 0.5507], ["N", 0.1645, 0.6595, 0.535], ["N", 0.3321, 0.9992, 0.5344], ["N", 0.1721, 0.1725, 0.5342], ["N", 0.3336, 0.5107, 0.5356], ["N", 0.5041, 0.8404, 0.5367], ["N", 0.4968, 0.3318, 0.5335], ["N", 0.6668, 0.6667, 0.5332], ["N", 0.8341, 0.9931, 0.5358], ["N", 0.6686, 0.1696, 0.5351], ["N", 0.8385, 0.5009, 0.5344], ["N", 0.9991, 0.8364, 0.534], ["N", 0.0003, 0.3246, 0.5364], ["Ga", 0.1663, 0.6607, 0.4959], ["Ga", 0.3375, 0.0037, 0.4956], ["Ga", 0.1671, 0.1677, 0.4967], ["Ga", 0.3299, 0.501, 0.4963], ["Ga", 0.5009, 0.8343, 0.498], ["Ga", 0.4998, 0.3313, 0.4952], ["Ga", 0.6684, 0.6695, 0.4953], ["Ga", 0.8329, 0.9994, 0.4977], ["Ga", 0.6679, 0.1664, 0.497], ["Ga", 0.8349, 0.4997, 0.4965], ["Ga", 0.9968, 0.8347, 0.4951], ["Ga", 0.999, 0.3306, 0.4979], ["N", 0.0, 0.5, 0.484], ["N", 0.1667, 0.8333, 0.484], ["N", 0.0, 0.0, 0.484], ["N", 0.1667, 0.3333, 0.484], ["N", 0.3333, 0.6667, 0.484], ["N", 0.3333, 0.1667, 0.484], ["N", 0.5, 0.5, 0.484], ["N", 0.6667, 0.8333, 0.484], ["N", 0.5, 0.0, 0.484], ["N", 0.6667, 0.3333, 0.484], ["N", 0.8333, 0.6667, 0.484], ["N", 0.8333, 0.1667, 0.484], ["Ga", 0.0, 0.5, 0.4459], ["Ga", 0.1667, 0.8333, 0.4459], ["Ga", 0.0, 0.0, 0.4459], ["Ga", 0.1667, 0.3333, 0.4459], ["Ga", 0.3333, 0.6667, 0.4459], ["Ga", 0.3333, 0.1667, 0.4459], ["Ga", 0.5, 0.5, 0.4459], ["Ga", 0.6667, 0.8333, 0.4459], ["Ga", 0.5, 0.0, 0.4459], ["Ga", 0.6667, 0.3333, 0.4459], ["Ga", 0.8333, 0.6667, 0.4459], ["Ga", 0.8333, 0.1667, 0.4459], ["N", 0.1667, 0.6667, 0.4334], ["N", 0.3333, 1.0, 0.4334], ["N", 0.1667, 0.1667, 0.4334], ["N", 0.3333, 0.5, 0.4334], ["N", 0.5, 0.8333, 0.4334], ["N", 0.5, 0.3333, 0.4334], ["N", 0.6667, 0.6667, 0.4334], ["N", 0.8333, 1.0, 0.4334], ["N", 0.6667, 0.1667, 0.4334], ["N", 0.8333, 0.5, 0.4334], ["N", 0.0, 0.8333, 0.4334], ["N", 1.0, 0.3333, 0.4334], ["Ga", 0.1667, 0.6667, 0.3952], ["Ga", 0.3333, 1.0, 0.3952], ["Ga", 0.1667, 0.1667, 0.3952], ["Ga", 0.3333, 0.5, 0.3952], ["Ga", 0.5, 0.8333, 0.3952], ["Ga", 0.5, 0.3333, 0.3952], ["Ga", 0.6667, 0.6667, 0.3952], ["Ga", 0.8333, 1.0, 0.3952], ["Ga", 0.6667, 0.1667, 0.3952], ["Ga", 0.8333, 0.5, 0.3952], ["Ga", 0.0, 0.8333, 0.3952], ["Ga", 1.0, 0.3333, 0.3952], ["N", 0.0, 0.5, 0.3827], ["N", 0.1667, 0.8333, 0.3827], ["N", 0.0, 0.0, 0.3827], ["N", 0.1667, 0.3333, 0.3827], ["N", 0.3333, 0.6667, 0.3827], ["N", 0.3333, 0.1667, 0.3827], ["N", 0.5, 0.5, 0.3827], ["N", 0.6667, 0.8333, 0.3827], ["N", 0.5, 0.0, 0.3827], ["N", 0.6667, 0.3333, 0.3827], ["N", 0.8333, 0.6667, 0.3827], ["N", 0.8333, 0.1667, 0.3827], ["Ga", 0.0, 0.5, 0.3446], ["Ga", 0.1667, 0.8333, 0.3446], ["Ga", 0.0, 0.0, 0.3446], ["Ga", 0.1667, 0.3333, 0.3446], ["Ga", 0.3333, 0.6667, 0.3446], ["Ga", 0.3333, 0.1667, 0.3446], ["Ga", 0.5, 0.5, 0.3446], ["Ga", 0.6667, 0.8333, 0.3446], ["Ga", 0.5, 0.0, 0.3446], ["Ga", 0.6667, 0.3333, 0.3446], ["Ga", 0.8333, 0.6667, 0.3446], ["Ga", 0.8333, 0.1667, 0.3446], ["N", 0.1667, 0.6667, 0.3321], ["N", 0.3333, 1.0, 0.3321], ["N", 0.1667, 0.1667, 0.3321], ["N", 0.3333, 0.5, 0.3321], ["N", 0.5, 0.8333, 0.3321], ["N", 0.5, 0.3333, 0.3321], ["N", 0.6667, 0.6667, 0.3321], ["N", 0.8333, 1.0, 0.3321], ["N", 0.6667, 0.1667, 0.3321], ["N", 0.8333, 0.5, 0.3321], ["N", 0.0, 0.8333, 0.3321], ["N", 1.0, 0.3333, 0.3321], ["H", 0.3333, 1.0, 0.3122], ["H", 0.1667, 0.1667, 0.3122], ["H", 0.3333, 0.5, 0.3122], ["H", 0.5, 0.8333, 0.3122], ["H", 0.6667, 0.6667, 0.3122], ["H", 0.6667, 0.1667, 0.3122], ["H", 0.8333, 0.5, 0.3122], ["H", 0.0, 0.8333, 0.3122], ["H", 1.0, 0.3333, 0.3122], ["Ga", 0.0067, 0.5027, 0.9948], ["Ga", 0.1665, 0.8287, 0.9969], ["Ga", 0.9941, 0.994, 0.0075], ["Ga", 0.167, 0.3343, 0.0073], ["Ga", 0.3322, 0.6714, 0.0009], ["Ga", 0.3366, 0.165, 0.9991], ["Ga", 0.4899, 0.4953, 0.9961], ["Ga", 0.6562, 0.8254, 0.0006], ["Ga", 0.5013, 0.0015, 0.9982], ["Ga", 0.6691, 0.3368, 0.0068], ["Ga", 0.8253, 0.658, 0.9979], ["Ga", 0.8381, 0.1699, 0.9997], ["N", 0.1613, 0.6637, 0.0124], ["N", 0.333, 0.9982, 0.012], ["N", 0.1647, 0.1638, 0.0126], ["N", 0.3323, 0.5016, 0.0131], ["N", 0.4992, 0.8374, 0.0135], ["N", 0.5001, 0.3358, 0.0123], ["N", 0.6595, 0.6599, 0.0116], ["N", 0.8281, 0.9975, 0.0125], ["N", 0.6697, 0.1677, 0.0119], ["N", 0.8404, 0.4999, 0.0121], ["N", 0.9957, 0.8272, 0.0115], ["N", 0.0002, 0.3356, 0.0124], ["Ga", 0.1655, 0.666, 0.0499], ["Ga", 0.3332, 0.9985, 0.0498], ["Ga", 0.1683, 0.1664, 0.0522], ["Ga", 0.3362, 0.5031, 0.0513], ["Ga", 0.4996, 0.8342, 0.0509], ["Ga", 0.4987, 0.3345, 0.0509], ["Ga", 0.6657, 0.6652, 0.0498], ["Ga", 0.8303, 0.9992, 0.0515], ["Ga", 0.6658, 0.1645, 0.051], ["Ga", 0.8371, 0.5022, 0.0507], ["Ga", 0.0002, 0.8295, 0.0507], ["Ga", 0.9983, 0.335, 0.051], ["N", 0.0, 0.5, 0.0631], ["N", 0.1667, 0.8333, 0.0631], ["N", 0.0, 0.0, 0.0631], ["N", 0.1667, 0.3333, 0.0631], ["N", 0.3333, 0.6667, 0.0631], ["N", 0.3333, 0.1667, 0.0631], ["N", 0.5, 0.5, 0.0631], ["N", 0.6667, 0.8333, 0.0631], ["N", 0.5, 0.0, 0.0631], ["N", 0.6667, 0.3333, 0.0631], ["N", 0.8333, 0.6667, 0.0631], ["N", 0.8333, 0.1667, 0.0631], ["Ga", 0.0, 0.5, 0.1013], ["Ga", 0.1667, 0.8333, 0.1013], ["Ga", 0.0, 0.0, 0.1013], ["Ga", 0.1667, 0.3333, 0.1013], ["Ga", 0.3333, 0.6667, 0.1013], ["Ga", 0.3333, 0.1667, 0.1013], ["Ga", 0.5, 0.5, 0.1013], ["Ga", 0.6667, 0.8333, 0.1013], ["Ga", 0.5, 0.0, 0.1013], ["Ga", 0.6667, 0.3333, 0.1013], ["Ga", 0.8333, 0.6667, 0.1013], ["Ga", 0.8333, 0.1667, 0.1013], ["N", 0.1667, 0.6667, 0.1138], ["N", 0.3333, 1.0, 0.1138], ["N", 0.1667, 0.1667, 0.1138], ["N", 0.3333, 0.5, 0.1138], ["N", 0.5, 0.8333, 0.1138], ["N", 0.5, 0.3333, 0.1138], ["N", 0.6667, 0.6667, 0.1138], ["N", 0.8333, 1.0, 0.1138], ["N", 0.6667, 0.1667, 0.1138], ["N", 0.8333, 0.5, 0.1138], ["N", 0.0, 0.8333, 0.1138], ["N", 1.0, 0.3333, 0.1138], ["Ga", 0.1667, 0.6667, 0.1519], ["Ga", 0.3333, 1.0, 0.1519], ["Ga", 0.1667, 0.1667, 0.1519], ["Ga", 0.3333, 0.5, 0.1519], ["Ga", 0.5, 0.8333, 0.1519], ["Ga", 0.5, 0.3333, 0.1519], ["Ga", 0.6667, 0.6667, 0.1519], ["Ga", 0.8333, 1.0, 0.1519], ["Ga", 0.6667, 0.1667, 0.1519], ["Ga", 0.8333, 0.5, 0.1519], ["Ga", 0.0, 0.8333, 0.1519], ["Ga", 1.0, 0.3333, 0.1519], ["N", 0.0, 0.5, 0.1644], ["N", 0.1667, 0.8333, 0.1644], ["N", 0.0, 0.0, 0.1644], ["N", 0.1667, 0.3333, 0.1644], ["N", 0.3333, 0.6667, 0.1644], ["N", 0.3333, 0.1667, 0.1644], ["N", 0.5, 0.5, 0.1644], ["N", 0.6667, 0.8333, 0.1644], ["N", 0.5, 0.0, 0.1644], ["N", 0.6667, 0.3333, 0.1644], ["N", 0.8333, 0.6667, 0.1644], ["N", 0.8333, 0.1667, 0.1644], ["Ga", 0.0, 0.5, 0.2026], ["Ga", 0.1667, 0.8333, 0.2026], ["Ga", 0.0, 0.0, 0.2026], ["Ga", 0.1667, 0.3333, 0.2026], ["Ga", 0.3333, 0.6667, 0.2026], ["Ga", 0.3333, 0.1667, 0.2026], ["Ga", 0.5, 0.5, 0.2026], ["Ga", 0.6667, 0.8333, 0.2026], ["Ga", 0.5, 0.0, 0.2026], ["Ga", 0.6667, 0.3333, 0.2026], ["Ga", 0.8333, 0.6667, 0.2026], ["Ga", 0.8333, 0.1667, 0.2026], ["N", 0.1667, 0.6667, 0.2151], ["N", 0.3333, 1.0, 0.2151], ["N", 0.1667, 0.1667, 0.2151], ["N", 0.3333, 0.5, 0.2151], ["N", 0.5, 0.8333, 0.2151], ["N", 0.5, 0.3333, 0.2151], ["N", 0.6667, 0.6667, 0.2151], ["N", 0.8333, 1.0, 0.2151], ["N", 0.6667, 0.1667, 0.2151], ["N", 0.8333, 0.5, 0.2151], ["N", 0.0, 0.8333, 0.2151], ["N", 1.0, 0.3333, 0.2151], ["H", 0.3333, 1.0, 0.235], ["H", 0.1667, 0.1667, 0.235], ["H", 0.3333, 0.5, 0.235], ["H", 0.5, 0.8333, 0.235], ["H", 0.6667, 0.6667, 0.235], ["H", 0.6667, 0.1667, 0.235], ["H", 0.8333, 0.5, 0.235], ["H", 0.0, 0.8333, 0.235], ["H", 1.0, 0.3333, 0.235], ["O", 0.2305, 0.3539, 0.584], ["Zr", 0.5694, 0.5777, 0.7501], ["O", 0.0262, 0.524, 0.7327], ["O", 0.7829, 0.0964, 0.584], ["O", 0.3392, 0.0049, 0.9193], ["N", 0.8005, 0.8774, 0.8584], ["Zr", 0.7291, 0.8262, 0.67], ["Sr", 0.1427, 0.0143, 0.9435], ["N", 0.923, 0.8217, 0.6769], ["Sr", 0.859, 0.2312, 0.6219], ["N", 0.969, 0.6863, 0.6295], ["N", 0.4792, 0.6467, 0.8615], ["Sr", 0.3329, 0.2621, 0.7794], ["O", 0.5645, 0.7498, 0.761], ["N", 0.1652, 0.8245, 0.9608], ["N", 0.2982, 0.9377, 0.6779], ["O", 0.6729, 0.4875, 0.8479], ["Sr", 0.5529, 0.9083, 0.8781], ["O", 0.0402, 0.3079, 0.7134], ["Sr", 0.2523, 0.5103, 0.937], ["Zr", 0.2539, 0.0112, 0.8848], ["O", 0.5326, 0.4997, 0.7869], ["Zr", 0.6276, 0.8775, 0.7254], ["Sr", 0.8941, 0.1883, 0.8613], ["O", 0.9404, 0.4272, 0.7913], ["Sr", 0.3856, 0.0271, 0.8222], ["Zr", 0.3462, 0.8528, 0.9437], ["O", 0.5903, 0.1161, 0.6318], ["Zr", 0.7746, 0.9932, 0.9443], ["O", 0.5208, 0.0206, 0.9621], ["N", 0.7173, 0.4136, 0.6294], ["Sr", 0.0167, 0.9835, 0.8293], ["O", 0.9345, 0.797, 0.7973], ["O", 0.3367, 0.184, 0.9649], ["O", 0.34, 0.6958, 0.9662], ["O", 0.2274, 0.5272, 0.7727], ["O", 0.342, 0.1601, 0.5834], ["O", 0.8884, 0.3121, 0.6718], ["O", 0.3249, 0.7146, 0.5864], ["O", 0.7566, 0.7008, 0.8987], ["Zr", 0.9026, 0.9202, 0.8937], ["Zr", 0.2075, 0.4367, 0.7371], ["Sr", 0.6244, 0.1092, 0.6758], ["O", 0.4407, 0.4827, 0.9621], ["Zr", 0.0719, 0.3559, 0.7996], ["O", 0.7242, 0.3623, 0.906], ["Zr", 0.1045, 0.8462, 0.6585], ["N", 0.4265, 0.2229, 0.8825], ["Sr", 0.8738, 0.8671, 0.6097], ["O", 0.0223, 0.859, 0.7347], ["O", 0.0577, 0.0289, 0.5829], ["O", 0.4807, 0.0332, 0.5843], ["O", 0.4982, 0.7804, 0.6696], ["O", 0.8269, 0.67, 0.5805], ["Sr", 0.4983, 0.9579, 0.7695], ["Sr", 0.2761, 0.0028, 0.7248], ["O", 0.3866, 0.0895, 0.7665], ["O", 0.1061, 0.2643, 0.6335], ["Sr", 0.2336, 0.6173, 0.869], ["Sr", 0.7713, 0.5531, 0.7994], ["O", 0.0618, 0.8666, 0.9026], ["Sr", 0.4455, 0.5272, 0.6846], ["O", 0.6393, 0.7694, 0.5844], ["Zr", 0.8582, 0.5292, 0.6002], ["O", 0.8687, 0.1716, 0.9644], ["N", 0.9846, 0.4615, 0.5866], ["O", 0.0161, 0.4848, 0.9595], ["O", 0.3024, 0.8982, 0.8623], ["Sr", 0.5617, 0.5386, 0.605], ["O", 0.9663, 0.1715, 0.8178], ["Zr", 0.6266, 0.3137, 0.8712], ["O", 0.7405, 0.029, 0.7516], ["Zr", 0.8005, 0.5781, 0.6555], ["O", 0.0908, 0.2551, 0.7654], ["N", 0.3859, 0.4264, 0.7323], ["O", 0.0882, 0.4105, 0.8953], ["Zr", 0.3352, 0.7765, 0.688], ["N", 0.6523, 0.639, 0.6496], ["O", 0.7903, 0.9775, 0.6425], ["Sr", 0.1852, 0.5098, 0.6115], ["O", 0.2672, 0.1562, 0.8222], ["O", 0.7485, 0.9967, 0.6953], ["O", 0.3381, 0.8123, 0.8005], ["O", 0.7935, 0.6098, 0.9641], ["O", 0.8489, 0.5386, 0.6936], ["Sr", 0.2962, 0.3219, 0.8556], ["O", 0.6406, 0.8268, 0.9651], ["Sr", 0.1128, 0.673, 0.7735], ["Zr", 0.8604, 0.7031, 0.716], ["Zr", 0.0182, 0.4818, 0.6942], ["O", 0.4072, 0.298, 0.6251], ["O", 0.7594, 0.5861, 0.7491], ["Zr", 0.2056, 0.193, 0.61], ["O", 0.0959, 0.0806, 0.8759], ["Sr", 0.8711, 0.2787, 0.7484], ["N", 0.786, 0.035, 0.9059], ["O", 0.3456, 0.7391, 0.9126], ["Zr", 0.5347, 0.2261, 0.6093], ["O", 0.124, 0.6595, 0.6718], ["N", 0.4399, 0.8783, 0.7223], ["Sr", 0.5119, 0.2288, 0.9344], ["O", 0.8979, 0.9165, 0.9389], ["O", 0.2508, 0.5592, 0.701], ["N", 0.6745, 0.7172, 0.7121], ["O", 0.6529, 0.1606, 0.8556], ["O", 0.1526, 0.9979, 0.6302], ["Sr", 0.9188, 0.9542, 0.7664], ["Sr", 0.2253, 0.9001, 0.5938], ["Sr", 0.5686, 0.9083, 0.609], ["O", 0.2034, 0.4561, 0.8288], ["Sr", 0.897, 0.316, 0.9242], ["O", 0.6529, 0.3669, 0.5805], ["Sr", 0.9855, 0.1558, 0.6763], ["Sr", 0.6384, 0.6462, 0.9395], ["Zr", 0.6669, 0.6664, 0.8627], ["Sr", 0.4173, 0.6439, 0.8054], ["Sr", 0.9629, 0.6567, 0.9321]]}, "structure_after_r2scan": {"lattice_angstrom": [[9.567, 5.524, 0.0], [-9.567, 5.524, 0.0], [0.0, 0.0, 51.28]], "sites_fractional": [["Ga", 0.9969, 0.4892, 0.5511], ["Ga", 0.1634, 0.828, 0.5364], ["Ga", 0.0084, 0.009, 0.548], ["Ga", 0.1732, 0.3366, 0.5493], ["Ga", 0.3377, 0.6802, 0.5517], ["Ga", 0.3325, 0.1678, 0.548], ["Ga", 0.4985, 0.5014, 0.5397], ["Ga", 0.6666, 0.8298, 0.5505], ["Ga", 0.5036, 0.0083, 0.5496], ["Ga", 0.6686, 0.3365, 0.546], ["Ga", 0.8319, 0.6658, 0.5453], ["Ga", 0.8284, 0.1563, 0.5507], ["N", 0.1646, 0.66, 0.5352], ["N", 0.3319, 0.9998, 0.5344], ["N", 0.1726, 0.1733, 0.5342], ["N", 0.3343, 0.5103, 0.5355], ["N", 0.5038, 0.8402, 0.5365], ["N", 0.4978, 0.3325, 0.5338], ["N", 0.6667, 0.667, 0.5333], ["N", 0.8344, 0.9933, 0.5356], ["N", 0.6685, 0.1695, 0.535], ["N", 0.838, 0.5011, 0.5343], ["N", 0.9991, 0.836, 0.5339], ["N", 1.0, 0.3258, 0.5366], ["Ga", 0.1662, 0.6607, 0.4964], ["Ga", 0.3372, 0.0034, 0.496], ["Ga", 0.1672, 0.168, 0.4969], ["Ga", 0.3305, 0.5011, 0.4968], ["Ga", 0.5009, 0.8345, 0.4983], ["Ga", 0.4999, 0.3317, 0.4957], ["Ga", 0.668, 0.6692, 0.4957], ["Ga", 0.8329, 0.9993, 0.4978], ["Ga", 0.6679, 0.1665, 0.4973], ["Ga", 0.8349, 0.4997, 0.4968], ["Ga", 0.997, 0.8346, 0.4955], ["Ga", 0.9989, 0.3308, 0.4983], ["N", 0.0, 0.5, 0.484], ["N", 0.1667, 0.8333, 0.484], ["N", 0.0, 0.0, 0.484], ["N", 0.1667, 0.3333, 0.484], ["N", 0.3333, 0.6667, 0.484], ["N", 0.3333, 0.1667, 0.484], ["N", 0.5, 0.5, 0.484], ["N", 0.6667, 0.8333, 0.484], ["N", 0.5, 0.0, 0.484], ["N", 0.6667, 0.3333, 0.484], ["N", 0.8333, 0.6667, 0.484], ["N", 0.8333, 0.1667, 0.484], ["Ga", 0.0, 0.5, 0.4459], ["Ga", 0.1667, 0.8333, 0.4459], ["Ga", 0.0, 0.0, 0.4459], ["Ga", 0.1667, 0.3333, 0.4459], ["Ga", 0.3333, 0.6667, 0.4459], ["Ga", 0.3333, 0.1667, 0.4459], ["Ga", 0.5, 0.5, 0.4459], ["Ga", 0.6667, 0.8333, 0.4459], ["Ga", 0.5, 0.0, 0.4459], ["Ga", 0.6667, 0.3333, 0.4459], ["Ga", 0.8333, 0.6667, 0.4459], ["Ga", 0.8333, 0.1667, 0.4459], ["N", 0.1667, 0.6667, 0.4334], ["N", 0.3333, 1.0, 0.4334], ["N", 0.1667, 0.1667, 0.4334], ["N", 0.3333, 0.5, 0.4334], ["N", 0.5, 0.8333, 0.4334], ["N", 0.5, 0.3333, 0.4334], ["N", 0.6667, 0.6667, 0.4334], ["N", 0.8333, 1.0, 0.4334], ["N", 0.6667, 0.1667, 0.4334], ["N", 0.8333, 0.5, 0.4334], ["N", 0.0, 0.8333, 0.4334], ["N", 1.0, 0.3333, 0.4334], ["Ga", 0.1667, 0.6667, 0.3952], ["Ga", 0.3333, 1.0, 0.3952], ["Ga", 0.1667, 0.1667, 0.3952], ["Ga", 0.3333, 0.5, 0.3952], ["Ga", 0.5, 0.8333, 0.3952], ["Ga", 0.5, 0.3333, 0.3952], ["Ga", 0.6667, 0.6667, 0.3952], ["Ga", 0.8333, 1.0, 0.3952], ["Ga", 0.6667, 0.1667, 0.3952], ["Ga", 0.8333, 0.5, 0.3952], ["Ga", 0.0, 0.8333, 0.3952], ["Ga", 1.0, 0.3333, 0.3952], ["N", 0.0, 0.5, 0.3827], ["N", 0.1667, 0.8333, 0.3827], ["N", 0.0, 0.0, 0.3827], ["N", 0.1667, 0.3333, 0.3827], ["N", 0.3333, 0.6667, 0.3827], ["N", 0.3333, 0.1667, 0.3827], ["N", 0.5, 0.5, 0.3827], ["N", 0.6667, 0.8333, 0.3827], ["N", 0.5, 0.0, 0.3827], ["N", 0.6667, 0.3333, 0.3827], ["N", 0.8333, 0.6667, 0.3827], ["N", 0.8333, 0.1667, 0.3827], ["Ga", 0.0, 0.5, 0.3446], ["Ga", 0.1667, 0.8333, 0.3446], ["Ga", 0.0, 0.0, 0.3446], ["Ga", 0.1667, 0.3333, 0.3446], ["Ga", 0.3333, 0.6667, 0.3446], ["Ga", 0.3333, 0.1667, 0.3446], ["Ga", 0.5, 0.5, 0.3446], ["Ga", 0.6667, 0.8333, 0.3446], ["Ga", 0.5, 0.0, 0.3446], ["Ga", 0.6667, 0.3333, 0.3446], ["Ga", 0.8333, 0.6667, 0.3446], ["Ga", 0.8333, 0.1667, 0.3446], ["N", 0.1667, 0.6667, 0.3321], ["N", 0.3333, 1.0, 0.3321], ["N", 0.1667, 0.1667, 0.3321], ["N", 0.3333, 0.5, 0.3321], ["N", 0.5, 0.8333, 0.3321], ["N", 0.5, 0.3333, 0.3321], ["N", 0.6667, 0.6667, 0.3321], ["N", 0.8333, 1.0, 0.3321], ["N", 0.6667, 0.1667, 0.3321], ["N", 0.8333, 0.5, 0.3321], ["N", 0.0, 0.8333, 0.3321], ["N", 1.0, 0.3333, 0.3321], ["H", 0.3333, 1.0, 0.3122], ["H", 0.1667, 0.1667, 0.3122], ["H", 0.3333, 0.5, 0.3122], ["H", 0.5, 0.8333, 0.3122], ["H", 0.6667, 0.6667, 0.3122], ["H", 0.6667, 0.1667, 0.3122], ["H", 0.8333, 0.5, 0.3122], ["H", 0.0, 0.8333, 0.3122], ["H", 1.0, 0.3333, 0.3122], ["Ga", 0.0071, 0.5017, 0.9947], ["Ga", 0.1689, 0.8283, 0.9971], ["Ga", 0.9964, 0.9973, 0.0084], ["Ga", 0.1682, 0.3339, 0.006], ["Ga", 0.3344, 0.6733, 0.9986], ["Ga", 0.3287, 0.1623, 0.9988], ["Ga", 0.4973, 0.4946, 0.9956], ["Ga", 0.6586, 0.8253, 0.0], ["Ga", 0.5044, 0.0007, 0.9983], ["Ga", 0.6686, 0.3348, 0.0064], ["Ga", 0.835, 0.6638, 0.9975], ["Ga", 0.8378, 0.1699, 0.9986], ["N", 0.1641, 0.6625, 0.0123], ["N", 0.3364, 0.9998, 0.0117], ["N", 0.1643, 0.1656, 0.0144], ["N", 0.3361, 0.5021, 0.0113], ["N", 0.5002, 0.8357, 0.0133], ["N", 0.4981, 0.3307, 0.012], ["N", 0.6653, 0.6603, 0.0113], ["N", 0.8287, 0.9983, 0.0124], ["N", 0.6706, 0.1673, 0.0122], ["N", 0.8395, 0.4995, 0.0117], ["N", 0.001, 0.8317, 0.0122], ["N", 0.0008, 0.3338, 0.0121], ["Ga", 0.1662, 0.6658, 0.0496], ["Ga", 0.3338, 0.9991, 0.0494], ["Ga", 0.1683, 0.1673, 0.0524], ["Ga", 0.3364, 0.5035, 0.0502], ["Ga", 0.4993, 0.8337, 0.0504], ["Ga", 0.4982, 0.3336, 0.0505], ["Ga", 0.6665, 0.6652, 0.0493], ["Ga", 0.8297, 0.9995, 0.0511], ["Ga", 0.666, 0.1644, 0.0507], ["Ga", 0.837, 0.5021, 0.0502], ["Ga", 0.0006, 0.8299, 0.0507], ["Ga", 0.9985, 0.3346, 0.0504], ["N", 0.0, 0.5, 0.0631], ["N", 0.1667, 0.8333, 0.0631], ["N", 0.0, 0.0, 0.0631], ["N", 0.1667, 0.3333, 0.0631], ["N", 0.3333, 0.6667, 0.0631], ["N", 0.3333, 0.1667, 0.0631], ["N", 0.5, 0.5, 0.0631], ["N", 0.6667, 0.8333, 0.0631], ["N", 0.5, 0.0, 0.0631], ["N", 0.6667, 0.3333, 0.0631], ["N", 0.8333, 0.6667, 0.0631], ["N", 0.8333, 0.1667, 0.0631], ["Ga", 0.0, 0.5, 0.1013], ["Ga", 0.1667, 0.8333, 0.1013], ["Ga", 0.0, 0.0, 0.1013], ["Ga", 0.1667, 0.3333, 0.1013], ["Ga", 0.3333, 0.6667, 0.1013], ["Ga", 0.3333, 0.1667, 0.1013], ["Ga", 0.5, 0.5, 0.1013], ["Ga", 0.6667, 0.8333, 0.1013], ["Ga", 0.5, 0.0, 0.1013], ["Ga", 0.6667, 0.3333, 0.1013], ["Ga", 0.8333, 0.6667, 0.1013], ["Ga", 0.8333, 0.1667, 0.1013], ["N", 0.1667, 0.6667, 0.1138], ["N", 0.3333, 1.0, 0.1138], ["N", 0.1667, 0.1667, 0.1138], ["N", 0.3333, 0.5, 0.1138], ["N", 0.5, 0.8333, 0.1138], ["N", 0.5, 0.3333, 0.1138], ["N", 0.6667, 0.6667, 0.1138], ["N", 0.8333, 1.0, 0.1138], ["N", 0.6667, 0.1667, 0.1138], ["N", 0.8333, 0.5, 0.1138], ["N", 0.0, 0.8333, 0.1138], ["N", 1.0, 0.3333, 0.1138], ["Ga", 0.1667, 0.6667, 0.1519], ["Ga", 0.3333, 1.0, 0.1519], ["Ga", 0.1667, 0.1667, 0.1519], ["Ga", 0.3333, 0.5, 0.1519], ["Ga", 0.5, 0.8333, 0.1519], ["Ga", 0.5, 0.3333, 0.1519], ["Ga", 0.6667, 0.6667, 0.1519], ["Ga", 0.8333, 1.0, 0.1519], ["Ga", 0.6667, 0.1667, 0.1519], ["Ga", 0.8333, 0.5, 0.1519], ["Ga", 0.0, 0.8333, 0.1519], ["Ga", 1.0, 0.3333, 0.1519], ["N", 0.0, 0.5, 0.1644], ["N", 0.1667, 0.8333, 0.1644], ["N", 0.0, 0.0, 0.1644], ["N", 0.1667, 0.3333, 0.1644], ["N", 0.3333, 0.6667, 0.1644], ["N", 0.3333, 0.1667, 0.1644], ["N", 0.5, 0.5, 0.1644], ["N", 0.6667, 0.8333, 0.1644], ["N", 0.5, 0.0, 0.1644], ["N", 0.6667, 0.3333, 0.1644], ["N", 0.8333, 0.6667, 0.1644], ["N", 0.8333, 0.1667, 0.1644], ["Ga", 0.0, 0.5, 0.2026], ["Ga", 0.1667, 0.8333, 0.2026], ["Ga", 0.0, 0.0, 0.2026], ["Ga", 0.1667, 0.3333, 0.2026], ["Ga", 0.3333, 0.6667, 0.2026], ["Ga", 0.3333, 0.1667, 0.2026], ["Ga", 0.5, 0.5, 0.2026], ["Ga", 0.6667, 0.8333, 0.2026], ["Ga", 0.5, 0.0, 0.2026], ["Ga", 0.6667, 0.3333, 0.2026], ["Ga", 0.8333, 0.6667, 0.2026], ["Ga", 0.8333, 0.1667, 0.2026], ["N", 0.1667, 0.6667, 0.2151], ["N", 0.3333, 1.0, 0.2151], ["N", 0.1667, 0.1667, 0.2151], ["N", 0.3333, 0.5, 0.2151], ["N", 0.5, 0.8333, 0.2151], ["N", 0.5, 0.3333, 0.2151], ["N", 0.6667, 0.6667, 0.2151], ["N", 0.8333, 1.0, 0.2151], ["N", 0.6667, 0.1667, 0.2151], ["N", 0.8333, 0.5, 0.2151], ["N", 0.0, 0.8333, 0.2151], ["N", 1.0, 0.3333, 0.2151], ["H", 0.3333, 1.0, 0.235], ["H", 0.1667, 0.1667, 0.235], ["H", 0.3333, 0.5, 0.235], ["H", 0.5, 0.8333, 0.235], ["H", 0.6667, 0.6667, 0.235], ["H", 0.6667, 0.1667, 0.235], ["H", 0.8333, 0.5, 0.235], ["H", 0.0, 0.8333, 0.235], ["H", 1.0, 0.3333, 0.235], ["O", 0.2263, 0.3551, 0.5839], ["Zr", 0.57, 0.6094, 0.7522], ["O", 0.047, 0.56, 0.7335], ["O", 0.7839, 0.0949, 0.5836], ["O", 0.3133, 0.0152, 0.9207], ["N", 0.7758, 0.8919, 0.8543], ["Zr", 0.7332, 0.8422, 0.6713], ["Sr", 0.0921, 0.9784, 0.9459], ["N", 0.921, 0.8306, 0.6788], ["Sr", 0.8565, 0.2301, 0.6219], ["N", 0.959, 0.6928, 0.6305], ["N", 0.4417, 0.6682, 0.8568], ["Sr", 0.3303, 0.2896, 0.7779], ["O", 0.5802, 0.7926, 0.7629], ["N", 0.1669, 0.8218, 0.9616], ["N", 0.297, 0.9556, 0.6785], ["O", 0.635, 0.496, 0.8494], ["Sr", 0.5027, 0.9085, 0.8785], ["O", 0.0213, 0.3305, 0.7148], ["Sr", 0.2363, 0.5264, 0.9329], ["Zr", 0.2181, 0.0156, 0.8863], ["O", 0.5266, 0.5301, 0.7889], ["Zr", 0.6292, 0.9061, 0.7263], ["Sr", 0.8181, 0.1448, 0.8489], ["O", 0.898, 0.4139, 0.7895], ["Sr", 0.3635, 0.0421, 0.8233], ["Zr", 0.3458, 0.8717, 0.9433], ["O", 0.5919, 0.1249, 0.6313], ["Zr", 0.7311, 0.9956, 0.9426], ["O", 0.5314, 0.017, 0.9621], ["N", 0.7038, 0.4258, 0.63], ["Sr", 0.9981, 0.9677, 0.8276], ["O", 0.9524, 0.7659, 0.8033], ["O", 0.2819, 0.1713, 0.9661], ["O", 0.3446, 0.7029, 0.9642], ["O", 0.1979, 0.5359, 0.7768], ["O", 0.344, 0.1638, 0.5835], ["O", 0.918, 0.3517, 0.6671], ["O", 0.3245, 0.7115, 0.5865], ["O", 0.7005, 0.7236, 0.8961], ["Zr", 0.8666, 0.9326, 0.8918], ["Zr", 0.1875, 0.4608, 0.7393], ["Sr", 0.5897, 0.0962, 0.6758], ["O", 0.4819, 0.4703, 0.9609], ["Zr", 0.0404, 0.3581, 0.7977], ["O", 0.6803, 0.3644, 0.9062], ["Zr", 0.1021, 0.859, 0.6597], ["N", 0.3859, 0.2319, 0.8826], ["Sr", 0.8746, 0.8729, 0.6101], ["O", 0.0109, 0.8744, 0.7379], ["O", 0.0585, 0.0272, 0.5824], ["O", 0.4791, 0.031, 0.5841], ["O", 0.4939, 0.8026, 0.669], ["O", 0.8278, 0.6733, 0.5806], ["Sr", 0.503, 0.9909, 0.7703], ["Sr", 0.2643, 0.008, 0.726], ["O", 0.3933, 0.1234, 0.7642], ["O", 0.1024, 0.2634, 0.6329], ["Sr", 0.1888, 0.6269, 0.8652], ["Sr", 0.752, 0.5457, 0.8019], ["O", 0.0249, 0.8655, 0.9029], ["Sr", 0.446, 0.5492, 0.6882], ["O", 0.6379, 0.7705, 0.5843], ["Zr", 0.8571, 0.5369, 0.6018], ["O", 0.8462, 0.1695, 0.9632], ["N", 0.9832, 0.4678, 0.5874], ["O", 0.0169, 0.4783, 0.9601], ["O", 0.266, 0.9069, 0.8628], ["Sr", 0.558, 0.5467, 0.609], ["O", 0.9257, 0.1479, 0.8079], ["Zr", 0.5869, 0.3207, 0.8711], ["O", 0.7391, 0.079, 0.7489], ["Zr", 0.7964, 0.5863, 0.6574], ["O", 0.0964, 0.2772, 0.7641], ["N", 0.3812, 0.4711, 0.7355], ["O", 0.0597, 0.4815, 0.9014], ["Zr", 0.3309, 0.7896, 0.6886], ["N", 0.6492, 0.6494, 0.6524], ["O", 0.7922, 0.9842, 0.642], ["Sr", 0.1822, 0.5086, 0.6128], ["O", 0.2396, 0.1662, 0.8192], ["O", 0.7448, 0.0148, 0.6943], ["O", 0.3316, 0.8397, 0.7998], ["O", 0.8471, 0.6526, 0.963], ["O", 0.8456, 0.5467, 0.6957], ["Sr", 0.254, 0.316, 0.8533], ["O", 0.6381, 0.8199, 0.9653], ["Sr", 0.0977, 0.7058, 0.7772], ["Zr", 0.8568, 0.7197, 0.7186], ["Zr", 0.0221, 0.5045, 0.6934], ["O", 0.4021, 0.3027, 0.6252], ["O", 0.7453, 0.5849, 0.7493], ["Zr", 0.203, 0.1943, 0.6102], ["O", 0.0662, 0.0809, 0.8742], ["Sr", 0.8324, 0.3355, 0.7449], ["N", 0.7478, 0.0455, 0.9039], ["O", 0.3225, 0.7576, 0.9117], ["Zr", 0.5346, 0.2362, 0.6098], ["O", 0.1235, 0.682, 0.6711], ["N", 0.4407, 0.8986, 0.722], ["Sr", 0.4592, 0.2648, 0.9327], ["O", 0.8665, 0.934, 0.935], ["O", 0.2434, 0.5722, 0.699], ["N", 0.676, 0.742, 0.714], ["O", 0.604, 0.1681, 0.8519], ["O", 0.1511, 0.0025, 0.6298], ["Sr", 0.9166, 0.0317, 0.766], ["Sr", 0.2277, 0.9031, 0.5952], ["Sr", 0.57, 0.9116, 0.6096], ["O", 0.1272, 0.4297, 0.8323], ["Sr", 0.8572, 0.3111, 0.9217], ["O", 0.6578, 0.3673, 0.5807], ["Sr", 0.9829, 0.1796, 0.6778], ["Sr", 0.6727, 0.6614, 0.9396], ["Zr", 0.628, 0.6824, 0.8596], ["Sr", 0.4022, 0.6669, 0.805], ["Sr", 0.9976, 0.6486, 0.9288]]}, "definitions": "The barrier for holes is the channel's valence edge less the insulator's, and that for electrons is the insulator's conduction edge less the channel's. By our own rule, the glass's valence edge passes over one filled level for every 20 anions, which in oxides usually puts it 0.2 to 0.7 eV under the highest, and with nitrogen can put it further. Its conduction edge passes over up to as many empty levels that are spread over fewer than ten atoms.", "run_times": ["r²SCAN and HSE06 on the channel's crystal (4 atoms): 11 s on 16 vCPUs (Intel Xeon).", "melt, quench and vibrations of the glass with PET-MAD, 6 runs (102 atoms): 795 to 1,786 s each on 4 vCPUs (AMD EPYC, Intel Xeon).", "r²SCAN relaxation of the glass in the DFT code, 6 runs (102 atoms): 245 to 1,471 s each on 16 vCPUs (AMD EPYC, Intel Xeon).", "levels of the glass in the DFT code, once with HSE06 and twice with dielectric-dependent PBE0, 6 runs (102 atoms): 294 to 560 s each on 16 vCPUs (AMD EPYC, Intel Xeon).", "melt and quench of the insulator on the channel with PET-MAD, 10 runs (285 atoms): 606 to 1,648 s each on 16 vCPUs (AMD EPYC, Intel Xeon).", "r²SCAN relaxation of the stack in the DFT code, 10 runs (375 atoms): 519 to 2,625 s each on 16 vCPUs (AMD EPYC, Intel Xeon)."]}